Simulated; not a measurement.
{"formula": "PdAgAu2", "space_group": "P4/mmm", "property": "relaxed structure and formation energy", "method": {"name": "r²SCAN", "program": "dft", "known_error": "On alloys and other crystals with few anions or none in our tests, it missed measured formation enthalpies by 0.05 eV per atom and volumes by 1.5% on average. Its competing phases and elements may have used any of our builds. Put on one zero, their energies agreed within 0.13 meV per atom in nine of ten, but about one magnetic run in fifty ended in another state."}, "notes": ["A learned potential took the relaxation's first steps, and DFT finished it. No distortion of lower symmetry was looked for, except any that an order of spins or orbitals brings, so the crystal may be unstable against one.", "The values with spin–orbit coupling rest on a further run, with no atom moved. All the others leave it out.", "The hull is built from a list of measured and predicted phases of these elements, in the same method. Most of those were relaxed by a learned potential and then loosely by DFT, which in a few left the potential's cell as it was.", "In our tests the cohesive energies of 22 transition metals missed by 0.4 eV per atom on average, and a compound carries its elements' errors in proportion.", "The states at the Fermi level are averaged over about 0.1 eV.", "The formation energy is relative to fcc Pd (ferromagnetic in r²SCAN, unlike the real metal; the moments lower that metal by about 10 meV per Pd atom), fcc Ag and fcc Au."], "caution": "Some of these results are doubtful; see the notes after them.", "structure": {"cell": {"a": 4.058, "c": 4.064}, "sites": [["Pd", "1a", 0, 0, 0], ["Ag", "1c", 0.5, 0.5, 0], ["Au", "2e", 0, 0.5, 0.5]], "relaxed_in": "r²SCAN", "before_relaxation": {"source": "a calculated one from the Alexandria database", "space_group": "P4/mmm", "cell": {"a": 4.086, "c": 4.132}, "sites": [["Pd", "1a", 0, 0, 0], ["Ag", "1c", 0.5, 0.5, 0], ["Au", "2e", 0, 0.5, 0.5]]}}, "values": {"formation_energy_eV_per_atom": -0.122, "energy_above_hull_meV_per_atom": 0, "cohesive_energy_eV_per_atom": 3.58, "band_gap_eV": 0.0, "states_at_fermi_level_per_eV_per_atom": 0.28, "unenhanced_sommerfeld_coefficient_mJ_per_K2_per_mol_of_atoms": 0.65, "density_g_per_cm3": 15.09, "volume_Å3_per_atom": 16.73, "magnetic_order": "none", "formation_energy_with_spin_orbit_eV_per_atom": -0.124, "band_gap_with_spin_orbit_eV": 0.0, "states_at_fermi_level_with_spin_orbit_per_eV_per_atom": 0.3, "dimensions_of_bonding": 3, "is_polar": false, "nearest_neighbours_Å": {"Au–Au": 2.87, "Pd–Ag": 2.87}, "neighbours": {"Pd": "4 Ag at 2.87 Å and 8 Au at 2.87 Å [cuboctahedron]", "Ag": "4 Pd at 2.87 Å and 8 Au at 2.87 Å [cuboctahedron]", "Au": "4 Au at 2.87 Å, 4 Pd at 2.87 Å and 4 Ag at 2.87 Å [cuboctahedron]"}, "lowest_mixture_of_other_formulas": [{"formula": "PdAg2Au3", "space_group": "P2_1/m", "share_of_atoms": 0.5, "formation_energy_eV_per_atom": -0.105, "structure_is_from": "Alexandria"}, {"formula": "Pd2AgAu3", "space_group": "Fddd", "share_of_atoms": 0.5, "formation_energy_eV_per_atom": -0.126, "structure_is_from": "Alexandria"}], "energy_above_that_mixture_meV_per_atom": -6}, "notes_on_the_results": {"notes": ["Learned potentials relaxed some other structures of this formula and put them higher, and DFT didn't calculate them, so one may still be lower. The nearest is in space group Fm-3m, and is estimated to lie about 50 meV per atom higher.", "The relaxed crystal is itself among the listed phases, one from Alexandria.", "No lower state came from starting with parallel spins."]}, "run_times": {"relaxation_and_ground_state": ["The learned potential PET-MAD, first guess at the structure, which DFT may not use (4 atoms): 10 s on 4 vCPUs (AMD EPYC).", "r²SCAN single point, 4 runs (4 atoms): from 5 s (432 k-points, light settings) to 8 s (432 k-points, spin-polarised, light settings) on 4 vCPUs (AMD EPYC), summing to 27 s.", "r²SCAN relaxation (4 atoms, 588 k-points, 5 steps): 13 s on 4 vCPUs (AMD EPYC).", "r²SCAN relaxation (4 atoms, 3,136 k-points, 7 steps): 12 s on 16 vCPUs (AMD EPYC).", "r²SCAN single point with band energies (4 atoms, 640 k-points, bands at 283 k-points): 7 s on 4 vCPUs (AMD EPYC).", "r²SCAN single point with density of states (4 atoms, 2,000 k-points): 20 s on 4 vCPUs (AMD EPYC).", "r²SCAN+SOC single point with density of states (4 atoms, 2,000 k-points): 19 s on 16 vCPUs (AMD EPYC).", "Together these used 13 vCPU-minutes."]}}